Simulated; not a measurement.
{"formula": "FePt3Al", "space_group": "C2/c", "property": "relaxed structure and formation energy", "method": {"name": "r²SCAN", "program": "our DFT code", "known_error": "On magnetic metals in our tests, it missed measured formation enthalpies by 0.08 eV per atom and volumes by 2% on average. Its competing phases and elements may have used any of our builds. Put on one zero, their energies agreed within 0.13 meV per atom in nine of ten, but about one magnetic run in fifty ended in another state."}, "notes": ["A learned potential took the relaxation's first steps, and DFT finished it. No distortion of lower symmetry was looked for, except any that an order of spins or orbitals brings, so the crystal may be unstable against one.", "The values with spin–orbit coupling rest on a further run, with no atom moved and the spins started along c. All the others leave it out. In our tests on six compounds, our DFT code and VASP differed by 0.01 eV per atom on average in the coupling's effect on the formation energy.", "The hull is built from a list of measured and predicted phases of these elements, in the same method. Most of those were relaxed by a learned potential and then loosely by DFT, which in a few left the potential's cell as it was.", "In our tests the cohesive energies of 22 transition metals missed by 0.4 eV per atom on average, and a compound carries its elements' errors in proportion.", "The states at the Fermi level are averaged over about 0.1 eV.", "A label such as Pt1 counts that element's sites, in the structure's order.", "The formation energy is relative to ferromagnetic bcc Fe, fcc Pt and fcc Al.", "Our list of phases has no other structure of this formula, so none was compared.", "r²SCAN puts the magnetic metals Cr, Fe and Co too low in energy beside many of their compounds, so one that has been made can seem unstable, most of all where that element is among its competing phases. In our tests, the formation energies of CoSb, Co₂P, Zr₂Co, HfCo₂, FeGe, FeSi and Cr₃Si lay about 0.1 to 0.2 eV per atom above measured ones, but those of Pt's alloys with Cr or Fe (CrPt₃, FePt, FePt₃ and Fe₃Pt) lay about as far below.", "r²SCAN can give a metal moments that are too large, or that the real one lacks, and can choose the wrong order."], "structure": {"cell": {"a": 4.472, "b": 14.823, "c": 4.471, "beta": 102.26}, "sites": [["Fe", "4e", 0, 0.1467, 0.25], ["Pt", "4e", 0, 0.5619, 0.25], ["Pt", "4e", 0, 0.7507, 0.25], ["Pt", "4e", 0, 0.9407, 0.25], ["Al", "4e", 0, 0.3521, 0.25]], "relaxed_in": "r²SCAN", "before_relaxation": {"source": "a calculated one from the Alexandria database", "space_group": "C2/c", "cell": {"a": 4.527, "b": 14.774, "c": 4.528, "beta": 103.27}, "sites": [["Fe", "4e", 0, 0.1458, 0.25], ["Pt", "4e", 0, 0.5616, 0.25], ["Pt", "4e", 0, 0.7513, 0.25], ["Pt", "4e", 0, 0.9424, 0.25], ["Al", "4e", 0, 0.3514, 0.25]]}}, "values": {"formation_energy_eV_per_atom": -0.628, "energy_above_hull_meV_per_atom": 52, "cohesive_energy_eV_per_atom": 5.69, "band_gap_eV": 0.0, "states_at_fermi_level_per_eV_per_atom": 0.42, "unenhanced_sommerfeld_coefficient_mJ_per_K2_per_mol_of_atoms": 0.98, "density_g_per_cm3": 15.32, "volume_Å3_per_atom": 14.48, "magnetic_order": "ferromagnetic", "kind_of_order_is_decided_in_this_method": true, "net_moment_μB_per_formula_unit": 3.87, "formation_energy_with_spin_orbit_eV_per_atom": -0.6, "band_gap_with_spin_orbit_eV": 0.0, "states_at_fermi_level_with_spin_orbit_per_eV_per_atom": 0.42, "dimensions_of_bonding": 3, "is_polar": false, "nearest_neighbours_Å": {"Fe–Pt": 2.57, "Pt–Al": 2.57}, "neighbours": {"Fe": "9 Pt (8 at 2.57 to 2.72 and 1 at 3.05 Å) and 3 Al (2 at 2.81 and 1 at 3.04 Å)", "Pt1": "2 Fe at 2.57 Å, 3 Al (2 at 2.57 and 1 at 3.11 Å) and 7 Pt at 2.80 to 2.89 Å", "Pt2": "4 Al (2 at 2.69 and 2 at 2.71 Å), 4 Fe (2 at 2.70 and 2 at 2.72 Å) and 4 Pt (1 at 2.80, 2 at 2.81 and 1 at 2.82 Å) [cuboctahedron]", "Pt3": "3 Fe (2 at 2.58 and 1 at 3.05 Å), 2 Al at 2.59 Å and 7 Pt at 2.81 to 2.87 Å", "Al": "9 Pt (8 at 2.57 to 2.71 and 1 at 3.11 Å) and 3 Fe (2 at 2.81 and 1 at 3.04 Å)"}, "lowest_mixture_of_other_formulas": [{"formula": "Pt2Al", "space_group": "Pmma", "share_of_atoms": 0.6, "formation_energy_eV_per_atom": -0.906, "structure_is_from": "the Materials Project"}, {"formula": "FePt", "space_group": "P4/mmm", "share_of_atoms": 0.4, "formation_energy_eV_per_atom": -0.341, "structure_is_from": "the Materials Project"}], "energy_above_that_mixture_meV_per_atom": 52}, "run_times": {"relaxation_and_ground_state": ["The learned potential PET-OMat, first guess at the structure, which DFT may not use (10 atoms): 10 s on 4 vCPUs (AMD EPYC).", "Our DFT code, r²SCAN single point, 2 runs (10 atoms): 16 s (60 k-points, spin-polarised) and 16 s (240 k-points, light settings) on 4 vCPUs (AMD EPYC).", "Our DFT code, r²SCAN single point, 16 runs (spin-polarised): from 12 s (10 atoms, 256 k-points, light settings) to 59 s (20 atoms, 360 k-points) on 16 vCPUs (AMD EPYC), summing to 6.6 min.", "Our DFT code, r²SCAN relaxation, 5 runs (spin-polarised): from 26 s (10 atoms, 280 k-points, 6 steps) to 54 s (20 atoms, 144 k-points, 6 steps) on 16 vCPUs (AMD EPYC), summing to 3.5 min.", "Our DFT code, r²SCAN single point with band energies (10 atoms, 675 k-points, bands at 481 k-points, spin-polarised): 35 s on 16 vCPUs (AMD EPYC).", "Our DFT code, r²SCAN single point with density of states (10 atoms, 135 k-points, 1,080-point k-mesh for the density of states, spin-polarised): 15 s on 16 vCPUs (AMD EPYC).", "Our DFT code, r²SCAN+SOC single point with density of states (10 atoms, 135 k-points, 1,080-point k-mesh for the density of states): 57 s on 16 vCPUs (AMD EPYC).", "Together these used 3.2 vCPU-hours."]}}